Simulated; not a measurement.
{"formula": "LiTl2BiBr6", "space_group": "P2_1/c", "property": "electric field gradients and quadrupole couplings", "method": {"name": "r²SCAN+rVV10", "program": "dft", "known_error": "In our tests on 74 crystals, 83 quadrupole couplings of various elements lay typically 10% from the measured ones, and within 25% four times in five, though small ones can be far off."}, "notes": ["The gradients are for atoms at rest. Vzz is the tensor's principal value of largest size. A coupling is the size of eQVzz/h, for the isotope's tabulated quadrupole moment Q (Stone, IAEA, INDC(NDS)-0833, 2021, and for Bi arXiv:2503.19488). A site's number counts its element's sites in the structure's order. The gradients are calculated with harder PAW data than usual, which can change the gradients at elements other than Bi by about a tenth.", "Spin–orbit coupling is left out, which can move the gradients at and beside Tl and Bi. In our tests it moved some heavy elements' by next to nothing, and Bi's in Bi₂Se₃ by over half.", "The remaining notes are on the crystal's structure and ground state.", "Without spin–orbit coupling, the gap in r²SCAN+rVV10 of a compound of Pb, Bi or Po can be far wider than the real one, as it is in PbTe and Bi₂Te₃.", "With spin–orbit coupling a gap in r²SCAN+rVV10 is usually too narrow, so it needn't be nearer the real one than the gap without."], "caution": "Some of these results are doubtful; see the notes after them.", "structure": {"cell": {"a": 7.31, "b": 7.873, "c": 12.98, "beta": 123.84}, "sites": [["Li", "2a", 0, 0, 0], ["Tl", "4e", 0.2162, 0.0863, 0.7487], ["Bi", "2d", 0.5, 0, 0.5], ["Br", "4e", 0.1327, 0.1965, 0.455], ["Br", "4e", 0.268, 0.6873, 0.4577], ["Br", "4e", 0.3378, 0.0109, 0.2427]], "relaxed_in": "r²SCAN+rVV10", "starting_structure": "a calculated one from the Alexandria database"}, "values": {"sites": {"Li": {"Vzz_1e21_V_per_m2": 0.013, "asymmetry": 0.96, "isotope": "7Li", "quadrupole_coupling_size_MHz": 0.013, "highest_NQR_line_MHz": 0.007}, "Tl": {"Vzz_1e21_V_per_m2": -3.71, "asymmetry": 0.18}, "Bi": {"Vzz_1e21_V_per_m2": -2.46, "asymmetry": 0.26, "Vzz_axis": "at 74° to its shortest bond (to Br)", "isotope": "209Bi", "quadrupole_coupling_size_MHz": 25.1, "highest_NQR_line_MHz": 4.15}, "Br1": {"Vzz_1e21_V_per_m2": 19.8, "asymmetry": 0.04, "isotope": "79Br", "quadrupole_coupling_size_MHz": 148, "highest_NQR_line_MHz": 73.8}, "Br2": {"Vzz_1e21_V_per_m2": 21.6, "asymmetry": 0.08, "isotope": "79Br", "quadrupole_coupling_size_MHz": 161, "highest_NQR_line_MHz": 80.8}, "Br3": {"Vzz_1e21_V_per_m2": 20.1, "asymmetry": 0.33, "isotope": "79Br", "quadrupole_coupling_size_MHz": 150, "highest_NQR_line_MHz": 76.2}}}, "ground_state": {"method": "r²SCAN+rVV10", "program": "dft", "energy_above_hull_meV_per_atom": 21, "magnetic_order": "none"}, "notes_on_the_results": {"notes": ["By Löwdin's projections, Bi's p orbital along the axis of Vzz holds 0.66 electrons, and the two across it 0.66 each on average. These counts move charge from anions to cations, so they compare only between sites with like neighbours, and to about 0.03 electron. In our tests an imbalance of under 0.2 electron followed the gradient poorly.", "Where the asymmetry is near 1, Vzz's sign and axis say little."]}, "run_times": {"this_property": ["r²SCAN+rVV10 single point with electric field gradients (20 atoms, 72 k-points, 800 eV cutoff): 43 s on 16 vCPUs (AMD EPYC).", "r²SCAN+rVV10 single point (20 atoms, 72 k-points): 23 s on 16 vCPUs (Intel Xeon).", "Together these used 18 vCPU-minutes."]}}